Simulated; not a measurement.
{"formula": "CdTcCl6", "space_group": "P-31m", "property": "magnetocrystalline anisotropy and orbital moments", "method": {"name": "r²SCAN with spin–orbit coupling, in the projected form, by second variation", "program": "dft", "known_error": "On insulators with first-row d³ or high-spin d⁵ ions in our tests, it missed the measured anisotropy by up to 0.35 meV per magnetic atom. On eight of those in the DFT code, second variation missed by up to 0.13 meV, which was half of that crystal's measured value, and gave the wrong sign for one with a tiny anisotropy. r²SCAN has no unique form for spins that can tilt. On 60 random magnets with small cells, in the DFT code but with older PAW data and coarser k-meshes, the spin–orbit part in its multicollinear form, which we trust less, differed from the projected form's by a median of 21%, and had the other sign for 6. In the projected form, second variation came within 10% of self-consistent runs for 56 of the 58 of those that had both."}, "notes": ["These values belong to the calculated collinear order, which may well not be the real one, and another order would have others.", "With 4d and 5d ions we have set three insulators against measurements, whose sizes are uncertain by a factor of two or three. For SrRu₂O₆ and NaOsO₃ r²SCAN gave the measured easy axis, but a smaller size, by up to about five times, or fifteen with canting left out. For (NH₄)₂ReF₆, with rubidium standing in for its ammonium, it gave about twice the size that a powder's susceptibility suggests, and the other sign.", "The anisotropy is for 0 K, and includes the dipolar energy. We haven't tested the orbital moments against measurements.", "The remaining notes are on the crystal's structure and ground state.", "Without a U, the gap in r²SCAN+rVV10 of a compound with moments on an open d shell can be several times too narrow.", "r²SCAN+rVV10 can choose the wrong magnetic order, or give one to a crystal that really has none."], "values": {"anisotropy_constant_MJ_per_m3": -0.13, "anisotropy_energy_meV_per_magnetic_atom": -0.17, "easy_plane_at_right_angles_to": "[0 0.01 1]", "direction_is_clear_of_the_known_error": false, "orbital_moments_μB": {"spins along [0 0.01 1]": {"Tc": -0.017, "Cl": 0.004}, "spins along [0 1 −0.01]": {"Tc": -0.02, "Cl": 0.003}}}, "structure": {"cell": {"a": 6.15, "c": 6.42}, "sites": [["Cd", "1a", 0, 0, 0], ["Tc", "1b", 0, 0, 0.5], ["Cl", "6k", 0.311, 0, 0.2814]], "relaxed_in": "r²SCAN+rVV10", "starting_structure": "a calculated one from the Alexandria database"}, "ground_state": {"method": "r²SCAN+rVV10", "program": "dft", "energy_above_hull_meV_per_atom": 43, "magnetic_order": "antiferromagnetic"}, "notes_on_the_results": {"notes": ["In the calculated order, spins are opposed in 2/3 of the Tc–Tc pairs at 6.15 Å and in all at 6.42 Å. The real crystal's pattern can be another.", "Spin–orbit coupling is added to the collinear state by second variation. In r²SCAN the spin moments within atomic spheres are Tc ±2.08, Cl ±0.04 μB. Without spin–orbit coupling, and on a rough k-mesh, the gap is about 1.9 eV.", "The spins come out lying in the plane at right angles to [0 0.01 1]. Along [0 0.01 1] they cost 0.172 meV per magnetic atom more, so K = −0.131 MJ/m³. In our tests on insulators semilocal functionals have missed by as much as this K, so which direction is easiest is in some doubt.", "In meV per magnetic atom, the energy along [0 1 −0.01] less that along [0 0.01 1] is made of −0.168 from spin–orbit coupling in second variation and −0.005 from the dipolar fields between the atoms (without a sample's shape). Half the change in each element's spin–orbit energy is Cd +0.084, Tc −0.181, Cl −0.057. That splits what two elements cause together equally between them, and would add up to the first part if second order were exact.", "Orbital moments are means over a site's atoms, projected on orthogonalised (Löwdin) atomic orbitals, in second variation, and positive where parallel to the atom's spin.", "The dipolar part is summed over the spin density of the run without spin–orbit coupling. It leaves out each atom's field on itself, taking an atom to be all the points that lie nearest to it.", "In its projected form, r²SCAN sees the spin density only along the direction that is being tested, so a tilt of the spins away from that direction has no exchange field.", "The finest k-mesh has 240 points, with a smearing of 0.05 eV. The directions are compared by their free energies at that smearing. The PAW data and the cutoff, of 528 eV, are the defaults of the DFT code.", "The remaining notes are on the crystal's structure and ground state.", "The crystal's relaxation began in space group C2/m with 8 atoms in the primitive cell, and ended within 0.03 Å of the higher symmetry of space group P-31m."]}, "run_times": {"this_property": ["r²SCAN single point (16 atoms, 30 k-points, spin-polarised): 13 s on 4 vCPUs (Intel Xeon).", "NumPy and SciPy, dipolar sum over the spin density: 10 s on 4 vCPUs (Intel Xeon).", "r²SCAN single point with force-theorem magnetic anisotropy, continued from the converged state, 2 runs (16 atoms, 30 k-points, spin-polarised): 48 s and 2.3 min (240-point k-mesh for the non-self-consistent bands) on 4 vCPUs (Intel Xeon).", "Together these used 14 vCPU-minutes."]}}